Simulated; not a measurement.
{"formula": "CuSbTeO6", "space_group": "P-31c", "property": "electric field gradients and quadrupole couplings", "method": {"name": "r²SCAN+U (U = 3 eV on Cu)", "program": "dft", "known_error": "In our tests on 74 crystals, none a known magnet or with a U, 83 quadrupole couplings lay typically 10% from the measured ones, but small ones can be far off, and in four salts with nearly degenerate d orbitals Fe's Mössbauer splittings were mostly 1.6 to 3 times too large."}, "notes": ["The gradients are for atoms at rest. Vzz is the tensor's principal value of largest size. A coupling is the size of eQVzz/h, for the isotope's tabulated quadrupole moment Q (Stone, IAEA, INDC(NDS)-0833, 2021).", "Spin–orbit coupling is left out, which can move the gradients at and beside Sb and Te. In our tests it moved some heavy elements' by next to nothing, and Bi's in Bi₂Se₃ by over half."], "caution": "Some of these results are doubtful; see the notes after them.", "structure": {"cell": {"a": 5.21, "c": 9.455}, "sites": [["Cu", "2b", 0, 0, 0], ["Sb", "2c", "1/3", "2/3", 0.25], ["Te", "2d", "2/3", "1/3", 0.25], ["O", "12i", 0.0079, 0.3694, 0.6366]], "relaxed_in": "r²SCAN+U (U = 3 eV on Cu)", "starting_structure": "a calculated one from the Alexandria database"}, "values": {"sites": {"Cu": {"Vzz_1e21_V_per_m2": -1.12, "asymmetry": 0.0, "Vzz_axis": "along c", "isotope": "63Cu", "quadrupole_coupling_size_MHz": 5.98, "highest_NQR_line_MHz": 2.99}, "Sb": {"Vzz_1e21_V_per_m2": 6.95, "asymmetry": 0.0, "isotope": "121Sb", "quadrupole_coupling_size_MHz": 91.2, "highest_NQR_line_MHz": 27.4}, "Te": {"Vzz_1e21_V_per_m2": 5.5, "asymmetry": 0.0}, "O": {"Vzz_1e21_V_per_m2": -11.8, "asymmetry": 0.75, "isotope": "17O", "quadrupole_coupling_size_MHz": 7.32, "highest_NQR_line_MHz": 2.02}}}, "ground_state": {"method": "r²SCAN+U", "program": "dft", "energy_above_hull_meV_per_atom": 104, "magnetic_order": "none"}, "notes_on_the_results": {"notes": ["By Löwdin's projections, Cu's d orbitals hold 9.89 electrons, and dxy + dx²−y² − (dxz + dyz)/2 − dz² is −0.02, with z along the axis of Vzz. These counts move charge from anions to cations, so they compare only between sites with like neighbours, and to about 0.03 electron. A positive imbalance makes Vzz more positive, but uneven p orbitals, which aren't counted, often outweigh it.", "At Sb, Te and O, a coarser mesh of k-points may change the gradient by up to a quarter, or by 0.04 × 10²¹ V/m² where it is small.", "The remaining notes are on the crystal's structure and ground state.", "The crystal comes out as a metal with its U, which suits insulators: a U favours moments, and an order of charges or orbitals that would open a gap can be missed."]}, "run_times": {"this_property": ["r²SCAN+U single point with electric field gradients, 2 runs (18 atoms): 11 s (600 k-points) and 16 s (1,008 k-points) on 16 vCPUs (AMD EPYC).", "r²SCAN+U single point (18 atoms, 600 k-points): 21 s on 16 vCPUs (AMD EPYC).", "Together these used 13 vCPU-minutes."]}}